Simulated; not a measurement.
{"formula": "UNiGa5", "space_group": "P4/mmm", "property": "plasma frequency and Fermi velocity", "method": {"name": "r²SCAN", "program": "The DFT code and BoltzTraP2 26.3.1", "known_error": "In our tests on 28 metals, its plasma frequencies missed the measured ones by 13% in the median and were mostly too high, most of all in the magnets Fe and FeSn, at 1.7 and 2.6 times the measured."}, "notes": ["BoltzTraP2 interpolated the bands from 556 irreducible k-points. The sums over the Fermi surface are at 300 K, without spin–orbit coupling. The plasma frequency is Drude's, unscreened. All electrons are taken to have one mean free path λ, which isn't calculated. Correlations that make electrons heavier are left out.", "In reality an actinide's 5f bands are much changed by spin–orbit coupling and by correlation, which are left out, so these figures are only a rough guide wherever those bands reach the Fermi level.", "These are the figures of the magnetic order that is given, and can change much with that order.", "The remaining notes are on the crystal's structure and ground state.", "A partly filled 5f shell has several states in r²SCAN, and a calculation can end in one that is up to 0.1 eV per atom above the lowest, with another gap and another ranking of the magnetic orders. In our tests, r²SCAN's volumes for metals with moments on uranium ran from 4% too small to 7% too large.", "DFT can miss strong correlation in the 5f bands of uranium, so the real states at the Fermi level may be quite different.", "r²SCAN can give a metal moments that are too large, or that the real one lacks, and can choose the wrong order."], "caution": "The crystal's structure or ground state is in some doubt; see the notes after the results.", "values": {"plasma_frequency_eV": 3.67, "rms_fermi_velocity_1e5_m_per_s": 4.27, "resistivity_times_mean_free_path_1e-16_ohm_m2": 20.3, "lowest_plasma_frequency_eV": 2.19, "highest_plasma_frequency_eV": 4.22, "resistivity_times_mean_free_path_along_best_axis_1e-16_ohm_m2": 16.9, "resistivity_times_mean_free_path_along_worst_axis_1e-16_ohm_m2": 33.8}, "structure": {"cell": {"a": 4.218, "c": 6.796}, "sites": [["U", "1a", 0, 0, 0], ["Ni", "1b", 0, 0, 0.5], ["Ga", "1c", 0.5, 0.5, 0], ["Ga", "4i", 0, 0.5, 0.3085]], "relaxed_in": "r²SCAN", "starting_structure": "a measured one from the Crystallography Open Database"}, "ground_state": {"method": "r²SCAN", "program": "dft", "energy_above_hull_meV_per_atom": 0, "magnetic_order": "antiferromagnetic"}, "notes_on_the_results": {"notes": ["The plasma frequency is 4.22 eV in the ab plane and 2.19 along c, with a root mean square of 3.67. On their own k-mesh, these sums have 0.49 states per eV and atom at the Fermi level.", "The resistivity times λ is 16.9 × 10⁻¹⁶ Ω m² in the ab plane and 33.8 along c, with a harmonic mean of 20.3.", "The remaining notes are on the crystal's structure and ground state.", "The ground state's moments on uranium are the spins alone, without the orbital moments that spin–orbit coupling brings. The real moments on uranium, and their order, may be quite different, and in many such metals they vanish."]}, "run_times": {"this_property": ["r²SCAN single point with band energies, 7 runs (14 atoms, 392 k-points, spin-polarised): from 46 s (bands at 46 k-points) to 3.0 min (bands at 556 k-points) on 16 vCPUs, summing to 10 min.", "BoltzTraP2, band interpolation and Boltzmann transport, 4 runs (14 atoms, 12 bands): from 5 s (46 irreducible k-points) to 12 s (556 irreducible k-points) on 4 vCPUs (AMD EPYC), summing to 35 s.", "Together these used 2.8 vCPU-hours."]}}